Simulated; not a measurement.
{"formula": "Mg4AgGa2", "space_group": "Cmmm", "property": "orbital make-up of the electronic states", "method": {"name": "r²SCAN, with Löwdin's projections of the states", "program": "our DFT code", "known_error": "In our tests on 61 crystals, our DFT code and VASP agreed within 0.05 eV on a centre and 1 point on a share nine times in ten, but another choice of orbitals often changes a share by 10 to 60% of itself, and typically moves a centre by 0.1 eV, or by 0.3 for an early metal's d and 0.7 for a metal's p."}, "notes": ["Our DFT code projects the states on free atoms' orbitals, made orthogonal by Löwdin's method, and our own script averages over energy, so counts and shares are approximate.", "A shell's centre is the mean energy of the middle 80% of its filled states, over all its element's atoms, and its marks are the means around their 10% and 90% points. Its count includes its share of the bonds, so a formally empty shell has one too.", "Energies are from the Fermi level, and states are counted down to −12 eV, or −17 for Ga 4s and Ga 4p. A shell may have gaps between its marks, so its centre is a mean and needn't be a level. Weight in a distant band can pull a mark far out, and the centre too.", "Densities of states are of both spins, and are converged to about 5%, except beside narrow peaks and in dips. Those at the Fermi level are averaged over about 0.1 eV, so beside a steep edge they take in its tail.", "The rest of the states lies in shells that aren't named, such as most elements' outer s, or in no orbital, as between the atoms. Most metals' empty p shells aren't projected on, so their neighbours' counts and shares take in part of that weight."], "structure": {"cell": {"a": 7.035, "b": 8.922, "c": 4.46}, "sites": [["Mg", "4e", 0.25, 0.25, 0], ["Mg", "4h", 0.2777, 0, 0.5], ["Ag", "2a", 0, 0, 0], ["Ga", "4j", 0, 0.2322, 0.5]], "relaxed_in": "r²SCAN", "starting_structure": "a calculated one from the Alexandria database"}, "values": {"filled_shells": {"Ag 4d": {"electrons_per_atom": 9.8, "centre_eV": -5.56, "lower_mark_eV": -5.9, "upper_mark_eV": -4.9}, "Ga 4s": {"electrons_per_atom": 1.7, "centre_eV": -6.34, "lower_mark_eV": -8.6, "upper_mark_eV": -2.0}, "Ga 4p": {"electrons_per_atom": 3.3, "centre_eV": -2.68, "lower_mark_eV": -5.8, "upper_mark_eV": -0.6}}, "states_at_the_fermi_level_per_eV_per_atom": 0.3, "mean_states_per_eV_per_atom_in_ranges_from_the_fermi_level": {"−1.5 to 0 eV": 0.34, "−0.3 to 0 eV": 0.3, "0 to 0.3 eV": 0.32, "0 to 1.5 eV": 0.32}, "shares_at_the_fermi_level_percent": {"Ga 4p": 54, "Ga 4s": 7, "Ag 4d": 3, "the rest": 36}, "states_at_the_fermi_level_per_eV_per_atom_of_its_element": {"Ag 4d": 0.055, "Ga 4s": 0.079, "Ga 4p": 0.57}}, "ground_state": {"method": "r²SCAN", "program": "our DFT code", "energy_above_hull_meV_per_atom": 63, "magnetic_order": "none"}, "notes_on_the_results": {"notes": ["Within 1.5 eV of the Fermi level the density of states, per eV and atom and averaged over about 0.1 eV, is highest (0.40) at the upper end of that range. Within 1.5 eV of the Fermi level it is lowest (0.28) at +0.65 eV."]}, "run_times": {"this_property": ["Our DFT code, r²SCAN single point with density of states (7 atoms, 392 k-points, 2,160-point k-mesh for the density of states): 16 s on 16 vCPUs (AMD EPYC)."]}}